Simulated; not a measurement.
{"formula": "SrCo(SO4)2", "space_group": "R-3", "property": "electric field gradients and quadrupole couplings", "method": {"name": "r²SCAN+U (U = 2.3 eV on Co)", "program": "dft", "known_error": "In our tests on 74 crystals, none a known magnet or with a U, 83 quadrupole couplings lay typically 10% from the measured ones, but small ones can be far off, and in four salts with nearly degenerate d orbitals Fe's Mössbauer splittings were mostly 1.6 to 3 times too large."}, "notes": ["The gradients are for atoms at rest. Vzz is the tensor's principal value of largest size. A coupling is the size of eQVzz/h, for the isotope's tabulated quadrupole moment Q (Stone, IAEA, INDC(NDS)-0833, 2021). A site's number counts its element's sites in the structure's order.", "The gradients are those of the magnetic state, whose order, uneven filling of the orbitals or slight distortion can give a site a gradient or an asymmetry that the structure's symmetry forbids. Where it makes a site's atoms differ, the largest is given. An NQR line leaves out the hyperfine field of that order, which would split it.", "The remaining notes are on the crystal's structure and ground state.", "In our tests on oxides, the gap in r²SCAN with a U missed measured ones by 0.5 eV on average, and was about as often too wide as too narrow.", "r²SCAN+U can choose the wrong magnetic order, or give one to a crystal that really has none."], "caution": "The crystal's structure or ground state is in some doubt; see the notes after the results.", "structure": {"cell": {"a": 4.8, "c": 21.202}, "sites": [["Sr", "3a", 0, 0, 0], ["Co", "3b", 0, 0, 0.5], ["S", "6c", 0, 0, 0.247], ["O", "6c", 0, 0, 0.317], ["O", "18f", 0.0037, 0.2957, 0.2258]], "relaxed_in": "r²SCAN+U (U = 2.3 eV on Co)", "starting_structure": "a calculated one from the Alexandria database"}, "values": {"sites": {"Sr": {"Vzz_1e21_V_per_m2": 1.66, "asymmetry": 0.0, "isotope": "87Sr", "quadrupole_coupling_size_MHz": 12.2, "highest_NQR_line_MHz": 2.04}, "Co": {"Vzz_1e21_V_per_m2": 9.25, "asymmetry": 0.0, "Vzz_axis": "along c", "isotope": "59Co", "quadrupole_coupling_size_MHz": 94.0, "highest_NQR_line_MHz": 20.1}, "S": {"Vzz_1e21_V_per_m2": -0.23, "asymmetry": 0.0, "isotope": "33S", "quadrupole_coupling_size_MHz": 0.384, "highest_NQR_line_MHz": 0.192}, "O1": {"Vzz_1e21_V_per_m2": 12.6, "asymmetry": 0.0, "isotope": "17O", "quadrupole_coupling_size_MHz": 7.82, "highest_NQR_line_MHz": 2.35}, "O2": {"Vzz_1e21_V_per_m2": 13.5, "asymmetry": 0.28, "isotope": "17O", "quadrupole_coupling_size_MHz": 8.36, "highest_NQR_line_MHz": 2.47}}}, "ground_state": {"method": "r²SCAN+U", "program": "dft", "energy_above_hull_meV_per_atom": 24, "magnetic_order": "ferromagnetic", "kind_of_order_is_decided_in_this_method": false}, "notes_on_the_results": {"notes": ["By Löwdin's projections, Co's d orbitals hold 7.19 electrons, and dxy + dx²−y² − (dxz + dyz)/2 − dz² is +0.38, with z along the axis of Vzz. These counts move charge from anions to cations, so they compare only between sites with like neighbours, and to about 0.03 electron. A positive imbalance makes Vzz more positive, but uneven p orbitals, which aren't counted, often outweigh it.", "The remaining notes are on the crystal's structure and ground state.", "The magnetic order is undecided, since the lowest states are too close to rank with confidence.", "The electrons with a U may settle in several states, and this is the lowest that a search found in this cell."]}, "run_times": {"this_property": ["r²SCAN+U single point with electric field gradients (12 atoms, 338 k-points, spin-polarised): 15 s on 16 vCPUs (AMD EPYC).", "r²SCAN+U single point (12 atoms, 338 k-points, spin-polarised): 17 s on 16 vCPUs (AMD EPYC).", "Together these used 8.5 vCPU-minutes."]}}